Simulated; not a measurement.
{"property": "core-level binding energies and their shifts (XPS)", "surface": "bare W(110)", "species": "H2S (hydrogen sulfide), adsorbed whole. Its S is bonded to 2 W of the surface.", "structure_from": "r²SCAN+rVV10 in our DFT code relaxed it, after a search with a learned potential. It's the lowest structure found in which the adsorbate stays whole, but the search also met a lower product of a reaction. In that functional it lies at -1.41 eV from the clean slab and the free adsorbate.", "series": ["Core levels after adsorption of the hydrides of Si, P, S and Cl on bare W(110), changing the element", "Core levels after adsorption of the hydrides of group 16 on bare W(110), changing the element", "Core levels after adsorption of H2S and the thiols, RSH, on bare W(110), changing the group R", "Core levels after adsorption of H2S on the close-packed faces of bare metals, changing the metal", "Core levels after adsorption of H2S on the metals, nitrides and oxides that meet in selective deposition, changing the surface"], "slab": "The slab was cut from the bulk crystal, with 4 atomic layers. The lowest 2 are held at the bulk's places. Here its cell has 64 W, S and 2 H in all, on 1.13 nm², which makes 0.88 of the added species per nm².", "definition": "A binding energy is the energy that takes one electron out of that atom's core shell, with the other electrons relaxed and the nuclei held, as in the main line of an X-ray photoelectron spectrum (XPS). It counts from the Fermi level. For a shift from a gas, the clean face's work function is added. A shift is this line less the other, so that a positive one is a higher binding energy. Its initial-state part is the change in the depth of the shell's Kohn–Sham level without a hole, and its final-state part is the rest, which is negative where the hole is better screened. Satellites, multiplets and vibrations are left out.", "method": "Plane-wave PAW DFT in VASP 6.6.1, in r²SCAN, RPBE and PBEsol, all on that one structure, with a cutoff of 450 eV, real-space projectors, Gaussian smearing of 0.15 eV, a Γ-centred 3×3 mesh, and the Coulomb kernel cut off across the vacuum. The PAW files are W_sv_GW, S_GW and H. Each energy is the difference of two self-consistent total energies, with and without the hole (ΔSCF). The hole is spherical and has no spin, and the rest of the core is frozen. The runs have no spin. The electron goes to the Fermi level. Our own classical correction, for a charge and its mirror image with the calculated dipole, takes out the repulsion of the hole's periodic images. Charges are Bader's, from critic2, and count the hole's own. They're only a rough guide to a shift, since a hole makes its atom's basin swell, and the border between two atoms of one element moves easily. So a species' gain of Bader electrons overstates what the hole draws from the slab, most of all where its atom is bonded to the surface. A bond here is a distance within about 0.4 Å of the sum of two covalent radii.", "scale": "The calculation gives only differences, so each functional is made to match one measured line of each element, which no shift depends on: S 2p3/2 at 170.2 eV in H2S gas (as given by Jolly, 1980); W 4f7/2 at 31.4 eV from the Fermi level in tungsten (as given by the X-Ray Data Booklet).", "known_errors": "Our lab check was on faces of metals, clean and with atoms or small molecules. r²SCAN missed 19 measured shifts of the substrate's own top atoms by 0.07 eV on average, or 20% of their mean size (RPBE by 0.06 eV and PBEsol by 0.06 eV), and by 0.1 at most, and had the right sign in 15 of the 15 of 0.2 eV or more. It missed 34 binding energies by 0.20 eV on average, or 0.05% (RPBE by 0.26 eV and PBEsol by 0.27 eV), and by 0.7 at most. In a change of those from one species or surface to another it missed by 0.29 eV, or 23% of the changes' mean size. That met our own marks. It had no case like this one, with such a species on this sort of substrate, so these values' errors may be larger. On the molecules by which we chose the PAW files, r²SCAN's shifts differed on average from those of all-electron PySCF, whose whole core relaxes, by 0.29 eV for S (6%; 6 molecules; 0.05 eV in the final-state part alone) and 0.07 eV for W (1%; 4 molecules; 0.03 eV in the final-state part alone). In tests on Al, Cu or Ru, a line moved by 0.02 eV on average and 0.07 at most with the holes twice as far apart, at the same coverage (6 holes, in PBEsol); by 0.01 eV on average and 0.02 at most with a finer k-mesh (6 holes, in PBEsol); by 0.04 eV on average and 0.14 at most with a cutoff of 600 eV and exact projectors (6 holes, in r²SCAN). At the top of a tall species the holes' distance moved one by 0.11 eV. No thicker slab of a metal was tested. No shift of a surface species from a free molecule was checked against measurements, and such a one also has the error of the face's vacuum level. The lines are for this coverage, and include the field of the species in the other cells. In three PBEsol tests outside metals, a quarter of the coverage moved a line by 0.14 to 0.37 eV, or 14 to 27% of the species' change to the vacuum level. A line also depends on its structure: bonds 0.02 Å shorter moved one molecule's Hf 4f by 0.22 eV.", "substrate": {"about": "Its own lines are of a hole in a supercell of 64 atoms of the bulk crystal, at the slab's calculated lattice. The scales' crystals have lattices of their own, so even a pure metal's line can differ a little from the one that sets its scale.", "binding_energy_eV": {"W 4f7/2": {"r²SCAN": 31.39, "RPBE": 31.39, "PBEsol": 31.39}}, "clean_face's_work_function_eV": {"r²SCAN": 4.92, "RPBE": 4.68, "PBEsol": 4.92}, "work_function_with_the_species_in_r²SCAN_eV": 4.3}, "lines": [{"line": "S 2p3/2", "atom": "S1", "which_is": "S in H2S, bonded to 2 H, and to 2 W of the surface", "atoms_like_it_with_itself": 1, "bond_lengths_ang": {"H": [1.36, 1.36], "surface W": [2.44, 2.44]}, "height_over_the_clean_face's_outermost_heavy_atom_ang": 2.1, "binding_energy_eV": {"r²SCAN": 164.31, "RPBE": 164.25, "PBEsol": 164.26}, "shifts": [{"from": "free H2S's S bonded to 2 H", "eV": {"r²SCAN": -0.97, "RPBE": -1.26, "PBEsol": -1.03}, "initial-state_part_in_r²SCAN_eV": 2.87, "final-state_part_in_r²SCAN_eV": -3.84}], "in_r²SCAN": {"bader_charge_without_and_with_the_hole_e": [-0.22, -0.43], "species'_gain_of_bader_electrons_with_the_hole": 0.8, "correction_for_the_hole's_images_already_included_eV": 0.0}}, {"line": "W 4f7/2", "atom": "W2", "which_is": "surface W bonded to 10 W, and to S of the species", "atoms_like_it_with_itself": 2, "bond_lengths_ang": {"W": "2.70 to 3.19", "species S": [2.44]}, "height_over_the_clean_face's_outermost_heavy_atom_ang": 0.1, "binding_energy_eV": {"r²SCAN": 31.2, "RPBE": 31.21, "PBEsol": 31.21}, "shifts": [{"from": "the substrate's own line", "eV": {"r²SCAN": -0.19, "RPBE": -0.19, "PBEsol": -0.18}, "initial-state_part_in_r²SCAN_eV": -0.07, "final-state_part_in_r²SCAN_eV": -0.12}], "in_r²SCAN": {"bader_charge_without_and_with_the_hole_e": [0.12, -0.47], "correction_for_the_hole's_images_already_included_eV": 0.0}}], "agreement_of_the_functionals": {"shifts_whose_sign_they_agree_on": 2, "shifts_whose_sign_they_disagree_on": 0, "their_mean_span": "0.15 eV, or 26% of the shifts' mean size"}, "clean_face's_top_atoms'_binding_energies_in_r²SCAN_eV": ["W bonded to 10 W, 0.0 Å deep: 31.16", "W bonded to 14 W, 2.2 Å deep: 31.40"], "structure": {"about": "In Å, with z along the outward normal. The atoms with lines are numbered, and the rest of the species and the slab's nearest atoms follow.", "cell_ang": [[10.951, 0.0, 0.0], [-3.65, 10.325, 0.0], [0.0, 0.0, 20.0]], "atoms": ["S1 0.00 0.00 0.00", "W2 -1.40 0.02 -1.99", "H -0.03 1.00 0.93", "H 0.03 -1.00 0.93", "W 1.41 -0.02 -1.99", "W -4.11 0.00 -2.05", "W -0.45 1.28 -4.21", "W -2.28 2.60 -2.05", "W -2.29 -1.30 -4.22", "W -0.46 -2.61 -2.08", "W -3.19 1.28 -4.21", "W -3.20 -2.58 -2.06", "W 0.45 -1.29 -4.21", "W 0.46 2.61 -2.08"]}, "run_times": ["the ground state of a slab in VASP, in PBEsol and then RPBE and then r²SCAN (67 atoms): 4,394 s on 16 vCPUs (Intel Xeon).", "a core hole of a slab in VASP, in PBEsol and then RPBE and then r²SCAN, 2 runs (67 atoms): 2,961 to 4,782 s each on 16 vCPUs (AMD EPYC)."]}